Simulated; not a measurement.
{"formula": "PtS2", "space_group": "P-3m1", "property": "point defect", "of": {"defect": "F on S's site"}, "method": {"name": "HSE06 supercell at one k-point, with the atoms held where r²SCAN+rVV10 left them after a search in PBEsol, and corrected for its size", "program": "VASP 6.6.1, with our DFT code for the band gap and the permittivities, our DFT code for the step to the valence-band top, and pydefect 0.10.1 for the correction", "known_error": "Twenty donors' levels were 0.13 eV from measured ones on average, but the eight deeper than 0.1 eV were 0.3 off and the worst 1.2. Any check of this hybrid's levels against measurement, here or in the notes, used r²SCAN's step from the supercell's highest filled level to the valence-band top. None was repeated with the hybrid's own step, which is used here. That step is calculated in our DFT code, and is taken to be the same in VASP."}, "notes": ["Charges from +1 to −1 were calculated, in a supercell of 54 atoms whose images lie 10.7 Å apart. There, at one mean-value k-point, away from Γ, VASP relaxed eight defect structures with PBEsol, and then, with r²SCAN+rVV10, the best at each charge that the defect held. A relaxation stops, often at its first step in the second functional, once it is predicted to gain under 4 meV more in the first or 8 meV in the second, and that gain is counted. One that runs out of steps may have up to 50 meV left. The size correction (after Kumagai and Oba) uses a static permittivity of 9.9 to 19.4 by axis.", "Only the nearest neighbours are listed, so longer bonds may be left out."], "caution": "Some of these results are doubtful; see the notes after them.", "structure": {"cell": {"a": 3.552, "c": 5.127}, "sites": [["Pt", "1a", 0, 0, 0], ["S", "2d", "1/3", "2/3", 0.2391]], "relaxed_in": "r²SCAN+rVV10", "starting_structure": "a measured one from the Crystallography Open Database"}, "values": {"host_band_gap_eV": 1.22, "stable_charges": [1, 0], "further_charges_may_be_stable": true, "transition_levels": [{"charges": "+1/0", "above_valence_band_eV": 0.47, "below_conduction_band_eV": 0.75}]}, "ground_state": {"method": "r²SCAN+rVV10", "program": "our DFT code", "energy_above_hull_meV_per_atom": 0, "magnetic_order": "none"}, "notes_on_the_results": {"notes": ["VASP then ran HSE06 on three of the defect's structures and on the perfect cell, with the atoms held. Those are the states that were stable in r²SCAN or might become so, and the hybrid hasn't tested any other charge. The valence-band top is the perfect cell's highest level, moved by HSE06's own step from its k-point to the true top, and the gap of 1.2 eV is HSE06's by our DFT code. These values leave out spin–orbit coupling, which widens the ground state's gap by 0.05 eV. The step from the perfect cell's highest filled level to the valence-band top is 0.23 eV, by two HSE06 runs in our DFT code on r²SCAN+rVV10's structures: the perfect supercell at its one k-point, and the crystal's own cell on a k-mesh. Having only one k-point shifts that level, usually downwards through the exact exchange, and counting the step from it cancels that error.", "A charge of −1 isn't counted, since its last carriers may belong to the host, and stay near the defect only in so small a cell. But it may be a real state of the defect.", "As the Fermi level rises through the gap, the defect's charge seems to go from +1 to 0, then −1. (+1/0) lies 0.47 eV above the valence-band top and 0.75 eV below the conduction-band bottom. (0/−1) isn't settled, and came out 0.89 eV above the valence-band top and 0.33 eV below the conduction-band bottom.", "Counting from the valence-band top, the study from r²SCAN+rVV10's energies, in the same gap, has (+1/0) at 0.46 eV.", "At a charge of +1, it has 3 Pt at 2.27 to 2.30 Å, where S had 3 Pt at 2.39 Å, and lies 0.3 Å off the site. At a charge of 0, with one unpaired electron and 56% of the atoms' spin on two Pt and one S, it has 3 Pt at 2.26 to 2.37 Å, where S had 3 Pt at 2.39 Å, and lies 0.3 Å off the site. At a charge of −1, it has 3 Pt at 2.17 to 2.63 Å, where S had 3 Pt at 2.39 Å, and lies 0.3 Å off the site.", "The remaining notes are on the crystal's structure and ground state.", "At its size, the gap in r²SCAN+rVV10 is typically 20 to 40% too narrow, by our tests, and can be under half the real one."]}, "run_times": {"this_property": ["Our DFT code, r²SCAN single point, 2 runs (3 atoms): 2 s (240 k-points) and 7 s (864 k-points) on 4 vCPUs (Intel Xeon).", "Our DFT code, r²SCAN single point with band energies, 4 runs (3 atoms): from 2 s (384 k-points, bands at 4 k-points) to 11 s (450 k-points, bands at 232 k-points) on 4 vCPUs, summing to 23 s.", "Our DFT code, HSE06 single point with band energies (3 atoms, 288 k-points, bands at 3 k-points): 16 s on 16 vCPUs (AMD EPYC).", "Our DFT code, HSE06 single point (3 atoms, 288 k-points): 7 s on 16 vCPUs (AMD EPYC).", "Our DFT code, r²SCAN DFPT Γ-point phonons, permittivity and Born charges with their ground state (3 atoms, 450 k-points, 576-point k-mesh for the field's response in a reduced basis): 79 s on 4 vCPUs (AMD EPYC).", "pydefect, finite-size charge corrections, 9 runs: 2 to 3 s each on 4 vCPUs, summing to 23 s.", "Our DFT code, HSE06 single point of the perfect supercell for the step to the valence-band top (54 atoms, 1 k-point): 31 s on 16 vCPUs (Intel Xeon).", "Our DFT code, HSE06 single point with band edges for the step to the valence-band top (3 atoms, 320 k-points): 16 s on 16 vCPUs (Intel Xeon).", "Its runs, timed or not, include those on the perfect crystal, and the semilocal search for the defect's structures."]}}